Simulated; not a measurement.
{"formula": "RbCuHgF6", "space_group": "Imma", "property": "band gap", "method": {"name": "HSE06, without phonons or spin–orbit coupling, but for the values that name the coupling", "program": "dft", "known_error": "In our tests on 44 magnetic insulators of 3d metals, HSE06 missed the measured gap, mostly an edge of absorption, by 0.7 eV on average, and was usually too wide."}, "notes": ["Excitations within a partly filled d shell can absorb light far below this gap.", "That is with the moments along c, and is only an estimate, since a magnet's band edges may be other states in the two methods.", "Coordinates of k are in the reciprocal axes of the conventional cell.", "The remaining notes are on the crystal's structure and ground state.", "r²SCAN can choose the wrong magnetic order, or give one to a crystal that really has none."], "values": {"band_gap_eV": 2.87, "gap_type": "direct", "valence_top_at": "zone-boundary point k = (0, 0.5, 0.5)", "conduction_bottom_at": "zone-boundary point k = (0, 0.5, 0.5)", "least_direct_gap_eV": 2.87, "band_gap_with_spin_orbit_eV": 2.77}, "structure": {"cell": {"a": 7.507, "b": 7.323, "c": 10.096}, "sites": [["Rb", "4e", 0, 0.25, 0.6562], ["Cu", "4a", 0, 0, 0], ["Hg", "4c", 0.25, 0.25, 0.25], ["F", "4e", 0, 0.25, 0.0445], ["F", "4e", 0, 0.25, 0.3628], ["F", "16j", 0.176, 0.0283, 0.8697]], "relaxed_in": "r²SCAN", "starting_structure": "a calculated one from the Alexandria database"}, "ground_state": {"method": "r²SCAN", "program": "dft", "energy_above_hull_meV_per_atom": 0, "band_gap_eV": 1.14, "band_gap_with_spin_orbit_eV": 1.04, "magnetic_order": "antiferromagnetic"}, "notes_on_the_results": {"notes": ["The gap with spin–orbit coupling is HSE06's, less the 0.10 eV that the coupling takes from the gap in r²SCAN on this structure."]}, "run_times": {"this_property": ["HSE06 single point with band energies (18 atoms, 3×3×3 k-mesh, bands at 7 k-points, spin-polarised): 90 s on 16 vCPUs (Intel Xeon)."]}}